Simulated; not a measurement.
{"material": "amorphous Si₅₇Ca₄₃ oxynitride with 28% N", "family": "silicate glasses and oxynitrides", "design": {"base": "Si", "second": "Ca", "second_percent": 43, "third": null, "third_percent": 0, "fourth": null, "fourth_percent": 0, "nitrogen": 28}, "nominal_atomic_percent": {"Ca": 18.09, "N": 16.22, "O": 41.71, "Si": 23.98}, "method": "One cell of this glass, which learned potentials quenched from the melt and DFT then relaxed. One cell's values scatter about the glass's. Springs kept the hot anions from pairing. So fast a quench leaves more disorder than a real glass has, and the composition may really crystallise or unmix. VASP then calculated the cells in r²SCAN+rVV10 at one k-point, without spin. A cell counts as relaxed if no force is over 0.15 eV/Å. A learned potential proposes how the ions follow a strain or a field, and directions in which it slides are pinned. That can leave one cell's modulus a fifth too high. The moduli are Voigt's averages, an upper bound. Neighbours are counted within 1.32 times the cation's usual distance to its three nearest anions, and their means are over the cations. The mean bond length averages each kind of bond's median. The formation energy is from the elements' crystals and molecules, whose runs had their own cutoff and k-meshes, with no correction. The electrons' responses are plain r²SCAN's. The spectrum is of independent electrons on a finer mesh, with the empty bands raised by HSE06's shift. Tauc's line is fitted where α is 30,000 to 200,000 per cm, and no gap is given where it ends well below the cells' lowest transitions. The index is at 633 nm, from ε∞ in a finite field, with that spectrum's dispersion.", "check_against_measurements": {"summary": "Against measurements on dense films and bulk glasses of oxides and oxynitrides, this method's mean error, and its root-mean-square error in a change, were: density 1% low and 5% (45 cases); Young's modulus 18% low and 21% (29 cases); index 1% high and 3% (34 cases); dielectric constant κ 3% low and 37% (76 cases); Tauc gap 13% low and 23% (31 cases, and 1 with no value). Over amorphous materials of all sorts, they were 1% high and 2% for 50 bond lengths, and 1% high and 13% for 53 coordination numbers. No formation energy or thermal conductivity was compared.", "properties": {"density": {"bar": "met", "least_change_taken_as_resolved": "12%"}, "Young's modulus": {"bar": "missed, with an error in a change of 21% (23% among films), against a bar of 11% and 64% for predicting no change", "least_change_taken_as_resolved": "26%"}, "refractive index": {"bar": "missed, with an error in a change of 4.1% among films, against a bar of 3.5% and 19% for predicting no change", "least_change_taken_as_resolved": "7%"}, "dielectric constant κ": {"bar": "missed, with an error in a change of 37% (45% among films), against a bar of 15% and 90% for predicting no change", "least_change_taken_as_resolved": "45%"}, "Tauc gap": {"bar": "missed, with an error in a change of 23%, against a bar of 9% and 39% for predicting no change", "least_change_taken_as_resolved": "26%"}, "mean bond length": {"bar": "missed, with an error in a change of 2.7% among films, against a bar of 2% and 22% for predicting no change", "least_change_taken_as_resolved": "4%"}, "mean coordination number": {"bar": "missed, with an error in a change of 13% (15% among films), against a bar of 10% and 69% for predicting no change", "least_change_taken_as_resolved": "17%"}}}, "atoms_in_the_cell": {"Ca": 18, "N": 16, "O": 42, "Si": 24}, "density_g_per_cm3": 2.955, "youngs_modulus_gpa": 99.391, "mean_coordination": 4.929, "mean_bond_length_angstrom": 2.069, "formation_energy_ev_per_atom": -2.639, "static_dielectric_constant": 11.547, "refractive_index": 1.772, "tauc_gap_ev": 5.116, "bulk_modulus_gpa": 75.216, "shear_modulus_gpa": 38.832, "electronic_dielectric_constant": 3.07, "hse06_gap_between_levels_at_gamma_ev": 4.482, "failures": [], "structure_from_the_learned_potential": {"cubic_cell_side_angstrom": 10.914, "positions_angstrom": {"Ca": [[10.674, 9.951, 1.993], [10.904, 7.364, 9.395], [6.308, 3.343, 0.143], [10.233, 10.887, 8.152], [2.138, 8.151, 6.83], [4.841, 0.118, 0.696], [2.305, 4.572, 4.597], [5.664, 7.801, 5.007], [5.311, 0.765, 4.293], [8.569, 10.065, 4.884], [10.502, 2.341, 3.793], [4.982, 7.44, 9.372], [1.474, 3.376, 7.793], [10.734, 2.209, 0.237], [2.93, 4.581, 0.532], [7.231, 5.272, 7.671], [5.163, 2.645, 8.037], [7.849, 1.313, 2.479]], "N": [[4.135, 9.7, 5.008], [5.703, 6.916, 2.806], [6.521, 3.399, 6.271], [9.907, 3.342, 8.068], [6.958, 9.522, 7.004], [4.902, 4.423, 1.695], [0.974, 7.391, 2.326], [6.194, 0.032, 9.435], [1.652, 1.395, 4.438], [10.36, 7.561, 4.73], [8.68, 8.405, 2.403], [4.482, 3.229, 4.295], [3.772, 7.09, 0.453], [1.456, 9.491, 4.126], [3.469, 8.569, 2.399], [8.731, 1.38, 9.931]], "O": [[3.874, 7.056, 7.447], [9.113, 5.743, 3.255], [3.021, 1.84, 8.189], [9.584, 0.389, 3.265], [9.306, 8.106, 7.322], [8.588, 9.583, 9.244], [9.956, 5.591, 0.856], [9.048, 3.082, 5.446], [7.809, 10.464, 0.757], [3.369, 0.168, 2.773], [5.627, 1.871, 2.098], [9.176, 3.28, 1.982], [10.623, 10.827, 5.946], [7.83, 7.591, 4.902], [3.028, 2.603, 2.19], [1.286, 9.175, 8.829], [2.201, 10.648, 6.547], [5.078, 0.628, 6.748], [2.845, 0.226, 10.292], [1.187, 4.66, 2.192], [7.188, 7.313, 8.711], [0.472, 6.762, 7.297], [3.07, 4.491, 6.803], [5.069, 5.053, 8.48], [5.961, 8.757, 0.963], [6.642, 10.165, 3.063], [7.412, 1.198, 4.795], [5.219, 5.573, 5.804], [6.695, 4.637, 3.799], [2.119, 6.892, 4.832], [8.077, 1.518, 7.356], [1.787, 2.888, 10.186], [1.594, 9.114, 0.48], [9.263, 5.54, 6.458], [0.929, 1.148, 1.855], [7.292, 3.486, 9.051], [4.306, 9.624, 7.86], [1.314, 6.404, 0.1], [0.239, 0.144, 10.234], [4.392, 2.334, 10.386], [0.465, 3.978, 5.791], [7.379, 5.116, 1.337]], "Si": [[7.794, 10.874, 10.042], [4.798, 7.74, 1.691], [5.707, 4.136, 5.013], [0.532, 5.943, 1.49], [9.941, 4.002, 6.487], [1.142, 10.895, 5.214], [4.567, 3.062, 2.617], [7.887, 8.594, 8.034], [1.026, 7.744, 4.025], [2.175, 1.345, 2.836], [8.53, 2.496, 8.668], [10.087, 6.987, 6.353], [7.316, 9.259, 1.896], [8.896, 4.875, 1.902], [8.879, 7.325, 3.712], [4.213, 5.523, 7.174], [2.971, 1.833, 9.783], [3.133, 9.64, 3.636], [5.836, 10.417, 7.875], [7.691, 2.274, 5.933], [6.098, 5.365, 2.435], [2.358, 7.811, 1.199], [1.531, 10.132, 10.117], [3.816, 10.446, 6.49]]}}, "structure_relaxed_by_dft": {"cubic_cell_side_angstrom": 10.879, "positions_angstrom": {"Ca": [[10.63, 9.937, 1.945], [10.838, 7.355, 9.398], [6.319, 3.315, 0.157], [10.216, 10.845, 8.098], [2.144, 8.124, 6.829], [4.821, 0.1, 0.693], [2.317, 4.551, 4.587], [5.642, 7.796, 5.064], [5.308, 0.75, 4.274], [8.542, 10.025, 4.85], [10.469, 2.409, 3.735], [5.001, 7.44, 9.362], [1.472, 3.419, 7.801], [10.686, 2.22, 0.221], [2.935, 4.554, 0.513], [7.222, 5.246, 7.672], [5.14, 2.649, 8.016], [7.828, 1.296, 2.449]], "N": [[4.095, 9.69, 5.008], [5.668, 6.904, 2.85], [6.53, 3.371, 6.263], [9.867, 3.346, 8.065], [6.883, 9.451, 6.992], [4.899, 4.413, 1.694], [0.978, 7.345, 2.313], [6.167, 10.878, 9.434], [1.608, 1.416, 4.401], [10.342, 7.522, 4.725], [8.678, 8.362, 2.394], [4.486, 3.202, 4.292], [3.767, 7.044, 0.465], [1.432, 9.474, 4.088], [3.453, 8.566, 2.366], [8.681, 1.39, 9.945]], "O": [[3.94, 7.084, 7.39], [9.11, 5.709, 3.244], [3.002, 1.84, 8.148], [9.573, 0.41, 3.239], [9.287, 8.103, 7.288], [8.573, 9.565, 9.203], [9.913, 5.582, 0.823], [9.048, 3.04, 5.435], [7.811, 10.407, 0.762], [3.366, 0.19, 2.773], [5.61, 1.851, 2.084], [9.105, 3.274, 1.933], [10.548, 10.776, 5.901], [7.803, 7.563, 4.891], [3.018, 2.614, 2.178], [1.252, 9.152, 8.768], [2.148, 10.636, 6.513], [5.063, 0.642, 6.734], [2.834, 0.212, 10.25], [1.135, 4.598, 2.195], [7.208, 7.268, 8.711], [0.471, 6.726, 7.31], [3.069, 4.513, 6.792], [5.057, 5.056, 8.481], [5.958, 8.695, 0.946], [6.623, 10.111, 3.05], [7.398, 1.175, 4.772], [5.248, 5.546, 5.796], [6.701, 4.601, 3.777], [2.14, 6.885, 4.821], [8.081, 1.476, 7.347], [1.773, 2.877, 10.156], [1.562, 9.054, 0.442], [9.219, 5.523, 6.439], [0.936, 1.139, 1.805], [7.245, 3.456, 9.02], [4.235, 9.635, 7.863], [1.315, 6.35, 0.086], [0.22, 0.145, 10.194], [4.377, 2.33, 10.352], [0.474, 3.992, 5.785], [7.345, 5.162, 1.317]], "Si": [[7.772, 10.838, 10.021], [4.782, 7.708, 1.703], [5.721, 4.106, 5.003], [0.526, 5.904, 1.479], [9.911, 3.988, 6.478], [1.102, 0.0, 5.17], [4.56, 3.052, 2.611], [7.865, 8.563, 8.011], [1.031, 7.722, 4.009], [2.161, 1.355, 2.812], [8.502, 2.479, 8.659], [10.063, 6.959, 6.343], [7.305, 9.2, 1.884], [8.854, 4.876, 1.874], [8.862, 7.29, 3.711], [4.232, 5.53, 7.152], [2.956, 1.821, 9.748], [3.116, 9.618, 3.62], [5.79, 10.379, 7.87], [7.689, 2.235, 5.925], [6.076, 5.364, 2.443], [2.345, 7.768, 1.185], [1.513, 10.095, 10.065], [3.768, 10.452, 6.482]]}}, "run_times": ["melt and quench on the learned potential PET-MAD-S 1.6 (with VASP's single points, to correct its pressure), 6 runs (97 to 100 atoms): 6,765 to 9,117 s each on 4 vCPUs (AMD EPYC).", "r²SCAN+rVV10 relaxation in VASP, 6 runs (97 to 100 atoms): 236 to 476 s each on 16 vCPUs (AMD EPYC, Intel Xeon).", "r²SCAN response to a field in VASP, 4 runs (97 to 100 atoms): 890 to 1,940 s each on 16 vCPUs (AMD EPYC, Intel Xeon).", "r²SCAN+rVV10 force constants in VASP, 4 runs (97 to 100 atoms): 522 to 1,241 s each on 16 vCPUs (AMD EPYC, Intel Xeon).", "r²SCAN+rVV10 elastic constants in VASP, 6 runs (97 to 100 atoms): 884 to 1,566 s each on 16 vCPUs (AMD EPYC, Intel Xeon).", "HSE06 levels in VASP, 4 runs (97 to 100 atoms): 145 to 295 s each on 16 vCPUs (AMD EPYC, Intel Xeon).", "r²SCAN optical spectrum in VASP, 4 runs (97 to 100 atoms): 445 to 1,575 s each on 16 vCPUs (AMD EPYC, Intel Xeon)."]}